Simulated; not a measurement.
{"formula": "RbSn2Br5", "space_group": "I4/mcm", "property": "point defect", "of": {"defect": "Sn vacancy"}, "method": {"name": "r²SCAN+rVV10 supercell at one k-point, searched from several starting structures in PBEsol, corrected for its size, and set against HSE06's band edges", "program": "VASP 6.6.1, with our DFT code for the band edges and the permittivity, and pydefect 0.10.1 for the correction", "known_error": "This sort of defect wasn't checked systematically, but donors' levels deeper than 0.1 eV were 0.4 eV from measured ones on average, and anion vacancies' 0.6 eV, and localised holes were up to 0.8 eV too deep; formation energies were 0.5 eV off for Schottky and Frenkel pairs, nearly all in halides, and a like calculation of neutral oxygen vacancies was 0.8 eV off."}, "notes": ["Charges from +2 to −2 were calculated, in a supercell of 64 atoms whose images lie 11.8 Å apart. There, at one mean-value k-point, away from Γ, VASP relaxed 33 defect structures with PBEsol, and then, with r²SCAN+rVV10, the best at each charge that the defect held. A relaxation stops, often at its first step in the second functional, once it is predicted to gain under 4 meV more in the first or 8 meV in the second, and that gain is counted. One that runs out of steps may have up to 50 meV left. The size correction (after Kumagai and Oba) uses a static permittivity taken as 7 to 179 by axis. In our DFT code's perturbation theory with r²SCAN a polar vibration is too near zero in frequency to fix the permittivity, and that vibration is taken as real and very soft.", "The remaining notes are on the crystal's structure and ground state.", "The gap of a halide in r²SCAN+rVV10 is typically 25 to 35% too narrow, by our tests."], "caution": "Some of these results are doubtful; see the notes after them.", "values": {"host_band_gap_eV": 3.03, "stable_charges": [0, -1, -2], "further_charges_may_be_stable": true, "transition_levels": [{"charges": "0/-1", "above_valence_band_eV": 0.87, "below_conduction_band_eV": 2.16}, {"charges": "-1/-2", "above_valence_band_eV": 1.01, "below_conduction_band_eV": 2.02, "kind": "hole localised at the defect"}], "formation_energy_with_fermi_level_at_valence_band_top_eV": {"0": 1.69, "-1": 2.56, "-2": 3.57}, "formation_energy_with_fermi_level_in_mid_gap_eV": 0.54, "growth_for_these_energies": {"favours_the_defect": "most", "chemical_potentials_from_elements_at_0_K_eV": {"Sn": -0.45}, "in_equilibrium_with": ["Br₂ gas at 1000 K and 1 bar", "solid Rb₃Sn₂Br₇ (structure by analogy)"]}, "opposite_growth": {"chemical_potentials_from_elements_at_0_K_eV": {"Sn": 0.0}, "in_equilibrium_with": ["elemental Sn"], "adds_to_formation_energy_eV": 0.45}, "unpaired_electrons": {"0": 0, "-1": 1, "-2": 0}}, "structure": {"cell": {"a": 8.355, "c": 14.604}, "sites": [["Rb", "4a", 0, 0, 0.25], ["Sn", "8h", 0.1777, 0.6777, 0], ["Br", "4c", 0, 0, 0], ["Br", "16l", 0.1605, 0.6605, 0.364]], "relaxed_in": "r²SCAN+rVV10", "starting_structure": "a calculated one from the Materials Project"}, "ground_state": {"method": "r²SCAN+rVV10", "program": "our DFT code", "energy_above_hull_meV_per_atom": 0, "magnetic_order": "none"}, "notes_on_the_results": {"notes": ["Aligned by the mean electrostatic potential, HSE06's valence-band top lies 0.29 eV below r²SCAN+rVV10's, and its conduction-band bottom 0.20 eV above r²SCAN+rVV10's, whose gap is 2.54 eV with the supercell's settings. These values leave out spin–orbit coupling, which narrows the ground state's gap by 0.06 eV. Unless it is said below, a deep level stays put while those edges move, so its depth changes by that edge's shift.", "At the level (−1/−2) the hole is localised on a single Sn (one with 5 Br neighbours). Its energy is taken from the orbital that it empties, in the distorted cell with that orbital filled, since r²SCAN would spread it out, and moves with the valence-band top from r²SCAN to HSE06. In our tests holes that spread this far over their neighbours came out 0.2 to 0.3 eV too deep in a cell of the usual size.", "At a charge of −2, its 4 nearest Br (at first 2.76 to 3.07 Å away) move about 0.1 Å outwards. At a charge of 0, one Br atom nearby moves 1.0 Å towards the site, and then has 1 Sn at 2.65 Å, while 2 other Br atoms move 0.6 to 0.7 Å. At a charge of −1 the defect has the localised hole. 37% of its orbital is on one Sn, with 54% in all on four Br nearby. The Sn's 5 bonds to Br, of 2.81 to 3.05 Å, shorten by between 0.15 and 0.30 Å. The Sn moves 0.30 Å relative to those neighbours.", "The following capture's numbers are only for information, and aren't settled, since the carrier is loosely trapped, and in GaN such a one's emission came out 0.8 eV too low. At a charge of −1 the defect can capture an electron from the conduction-band bottom, which frees 2.02 eV. The atoms then move, by 8.6 amu^½ Å in mass-weighted distance, and give 1.12 eV to phonons, so the emission peaks at 0.90 eV. Of that relaxation, 0.41 eV is the correction for the cell's size, mostly for the ions' polarisation beyond it. The motion and its forces are only those within the cell. By the forces that set off that motion, the phonons' mean energy is 17 meV, and so the Huang–Rhys factor is 66. That makes the band 0.32 eV wide at half its height in the cold, and 0.58 eV at 300 K. The two states' parabolas cross 0.18 eV up, which is the classical barrier to capture without light. Any error in HSE06's gap passes into these energies.", "At a charge of +2 at least one starting structure didn't settle, or rearranged the whole cell, and is left out. At a charge of 0 or above, the vacancy's holes can bond the anions around it in many ways. So further starting structures brought those anions together, or moved one towards the empty site. The most promising new structures, if any, were also relaxed in r²SCAN+rVV10, and count where it finds them clearly lower. A still lower one isn't ruled out. At a charge of +1, r²SCAN+rVV10's own state would be stable. It is left out, since this method can't put a further hole's energy on the same footing as the trapped first one's, so the defect may well turn positive.", "These further numbers aren't settled. A state at a charge of +2 isn't counted, since this method can't put a further, loosely held hole on the same footing as the trapped first one. If it is counted, then by r²SCAN+rVV10's own states, at +2, +1, 0, −1 and −2, without the trapped one, (+2/0) lies 0.83 eV above the valence-band top.", "Whether the perfect crystal traps a hole as deeply isn't known.", "Br₂ is taken as no richer than at 1000 K and 1 bar, and all else is at 0 K. With the Fermi level less than 1.25 eV below the conduction-band bottom its energy is below zero, so it would form until it had pushed the Fermi level back.", "The charge −1 is stable by only 0.07 eV, which is within this method's error, so it may not be stable at all. Only the nearest neighbours are listed, so longer bonds may be left out. HSE06 often makes so wide a gap too narrow, by a few tenths of an eV or, in the widest, by over 2 eV, so levels may lie further from one edge or both than is given, and one just inside the true gap may be missed. The edges' error also passes into the formation energies of charged states, and of those with a shallow or localised carrier."]}, "run_times": {"this_property": ["Our DFT code, r²SCAN single point, 2 runs (16 atoms): 10 s (16 k-points) and 15 s (75 k-points) on 4 vCPUs (AMD EPYC).", "Our DFT code, r²SCAN single point with band energies (16 atoms, 16 k-points, bands at 38 k-points): 8 s on 16 vCPUs (AMD EPYC).", "Our DFT code, r²SCAN single point with band energies, 4 runs (16 atoms, 16 k-points): from 12 s to 17 s (both of those: bands at 15 k-points) on 4 vCPUs (AMD EPYC), summing to 58 s.", "Our DFT code, HSE06 single point with band energies (16 atoms, 16 k-points, bands at 2 k-points): 84 s on 16 vCPUs (AMD EPYC).", "Our DFT code, r²SCAN single point with band energies (16 atoms, 75 k-points, bands at 4 k-points): 13 s on 4 vCPUs (AMD EPYC).", "Our DFT code, r²SCAN DFPT Γ-point phonons, permittivity and Born charges with their ground state (16 atoms, 32 k-points, further k-points of its own for the field's response): 45 s on 16 vCPUs (Intel Xeon).", "pydefect, finite-size charge corrections, 34 runs: 3 to 13 s each on 4 vCPUs, summing to 2.9 min.", "Its runs, timed or not, include those on the perfect crystal, and any on an element, but not those behind its hull of competing phases."]}}